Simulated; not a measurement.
{"formula": "KGd2CuSe4", "space_group": "Cmcm", "property": "magnetic ordering temperature, exchange couplings and magnons", "method": {"name": "r²SCAN+rVV10 fit to collinear orders' energies, with a classical Monte Carlo", "program": "The DFT code and UppASD 6.0.2", "known_error": "Our tests had too few crystals with such spins to give its error."}, "notes": ["The couplings are from the energies of collinear orders, with the relaxed crystal held. 17 runs were made, in cells of up to 32 atoms. The k-meshes have 12 to 24 points.", "The magnons are from linear spin-wave theory without anisotropy.", "The Curie–Weiss temperature is much rougher than an ordering temperature, and can have the wrong sign where couplings compete.", "A coupling's neighbours are the number of such pairs that an atom of its first site has, on average.", "With the same couplings, quantum spins S would have mean-field and Curie–Weiss temperatures (S + 1)/S times as large as these classical ones.", "The model leaves out the spins' dipolar energy, which matters where they order at a few kelvin.", "The remaining notes are on the crystal's structure and ground state.", "r²SCAN+rVV10 can choose the wrong magnetic order, or give one to a crystal that really has none."], "caution": "Some of these results are doubtful; see the notes after them.", "structure": {"cell": {"a": 4.115, "b": 13.994, "c": 14.285}, "sites": [["K", "4c", 0, 0.1108, 0.25], ["Gd", "8f", 0, 0.3652, 0.0639], ["Cu", "4c", 0, 0.8402, 0.25], ["Se", "4a", 0, 0, 0], ["Se", "4c", 0, 0.4357, 0.25], ["Se", "8f", 0, 0.2664, 0.6143]], "relaxed_in": "r²SCAN+rVV10", "starting_structure": "a calculated one from the Materials Project"}, "values": {"neel_temperature_K": 8.9, "mean_field_temperature_K": 14, "curie_weiss_temperature_K": -18, "model_keeps_the_order": true, "magnon_bandwidth_meV": 1.2, "fastest_magnon_speed_km_per_s": 0.58, "slowest_magnon_speed_km_per_s": 0.24, "mean_spins_with_what_they_induce_μB": {"Gd": 7.0}, "chief_couplings": [{"pair": "Gd–Gd", "distance_Å": 4.11, "neighbours": 2, "spins": "parallel", "J_meV": -0.17}, {"pair": "Gd–Gd", "distance_Å": 4.19, "neighbours": 1, "spins": "opposed", "J_meV": -0.2}, {"pair": "Gd–Gd", "distance_Å": 4.24, "neighbours": 2, "spins": "opposed", "J_meV": -1.0}, {"pair": "Gd–Gd", "distance_Å": 5.32, "neighbours": 1, "spins": "opposed", "J_meV": -0.3}, {"pair": "Gd–Gd", "distance_Å": 5.87, "neighbours": 2, "spins": "opposed", "J_meV": -0.78}, {"pair": "Gd–Gd", "distance_Å": 6.72, "neighbours": 2, "spins": "opposed", "J_meV": -0.07}, {"pair": "Gd–Gd", "distance_Å": 8.1, "neighbours": 4, "spins": "parallel", "J_meV": -0.06}]}, "ground_state": {"method": "r²SCAN+rVV10", "program": "dft", "energy_above_hull_meV_per_atom": 0, "magnetic_order": "antiferromagnetic"}, "notes_on_the_results": {"notes": ["They are fitted to E = −Σ J e·e over pairs of unit vectors, so a positive J favours parallel spins. There are 9 couplings, out to 8.1 Å, which take in those of longer bonds. Of the couplings, 2 are too small to tell from none, and taken as none. The fit has no separate term for one bond within that reach, at 7.20 Å, so its coupling is either missing or taken in by others. The model lacks a coupling between spins two steps apart along a row of neighbours, at 8.2 Å, which no order in a merely doubled cell can show. The fit misses the energies by 0.01 meV per spin, where those energies span 4.2 meV per spin.", "All of one atom's couplings add up to: Gd +3.62 meV. In such a sum each counts as positive where it favours this order. In the model, parallel spins lie 4.2 meV per spin above this order, with the structure held.", "In the model this order is stable against every small turn, so no spiral, canting or other order lies lower. But the coupling that the model lacks, two steps along a row, can turn such an order into a spiral, and usually lowers the ordering temperature. So a spiral isn't ruled out for the crystal.", "The remaining notes are on the crystal's structure and ground state.", "At its size, the gap in r²SCAN+rVV10 is typically 20 to 40% too narrow, by our tests, and can be under half the real one."]}, "run_times": {"this_property": ["r²SCAN+rVV10 single point, 4 runs (16 atoms, 24 k-points, spin-polarised): 29 to 41 s each on 4 vCPUs (AMD EPYC), summing to 2.3 min.", "r²SCAN+rVV10 single point, 13 runs (32 atoms, spin-polarised): from 18 s (12 k-points) to 37 s (24 k-points) on 16 vCPUs (AMD EPYC), summing to 5.3 min.", "UppASD, classical Heisenberg Monte Carlo temperature scan with the model's ground state and spin waves (4 spins and 28 couplings per cell, supercells of some thousands of spins): 43 s on 16 vCPUs (AMD EPYC).", "Together these used 1.8 vCPU-hours."]}}